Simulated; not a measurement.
{"formula": "Rh2IrCu", "space_group": "P4/mmm", "property": "orbital make-up of the electronic states", "method": {"name": "r²SCAN, with Löwdin's projections of the states", "program": "our DFT code", "known_error": "In our tests on 61 crystals, our DFT code and VASP agreed within 0.05 eV on a centre and 1 point on a share nine times in ten, but another choice of orbitals often changes a share by 10 to 60% of itself, and typically moves a centre by 0.1 eV, or by 0.3 for an early metal's d and 0.7 for a metal's p."}, "notes": ["Our DFT code projects the states on free atoms' orbitals, made orthogonal by Löwdin's method, and our own script averages over energy, so counts and shares are approximate.", "A shell's centre is the mean energy of the middle 80% of its filled states, over all its element's atoms, and its marks are the means around their 10% and 90% points. Its count includes its share of the bonds, so a formally empty shell has one too.", "Energies are from the Fermi level, and states are counted down to −12 eV. A shell may have gaps between its marks, so its centre is a mean and needn't be a level. Weight in a distant band can pull a mark far out, and the centre too.", "Densities of states are of both spins, and are converged to about 5%, except beside narrow peaks and in dips. Those at the Fermi level are averaged over about 0.1 eV, so beside a steep edge they take in its tail.", "The rest of the states lies in shells that aren't named, such as most elements' outer s, or in no orbital, as between the atoms. Most metals' empty p shells aren't projected on, so their neighbours' counts and shares take in part of that weight.", "These states are calculated without spin–orbit coupling, which would split Ir 5d."], "structure": {"cell": {"a": 2.708, "c": 7.286}, "sites": [["Rh", "2g", 0, 0, 0.2544], ["Ir", "1c", 0.5, 0.5, 0], ["Cu", "1d", 0.5, 0.5, 0.5]], "relaxed_in": "r²SCAN", "starting_structure": "a calculated one from the Alexandria database"}, "values": {"filled_shells": {"Rh 4d": {"electrons_per_atom": 8.3, "centre_eV": -2.98, "lower_mark_eV": -5.7, "upper_mark_eV": -0.7}, "Ir 5d": {"electrons_per_atom": 7.8, "centre_eV": -3.95, "lower_mark_eV": -6.4, "upper_mark_eV": -0.9}, "Cu 3d": {"electrons_per_atom": 9.7, "centre_eV": -2.71, "lower_mark_eV": -4.2, "upper_mark_eV": -1.2}}, "states_at_the_fermi_level_per_eV_per_atom": 0.77, "mean_states_per_eV_per_atom_in_ranges_from_the_fermi_level": {"−1.5 to 0 eV": 1.24, "−0.3 to 0 eV": 0.74, "0 to 0.3 eV": 0.87, "0 to 1.5 eV": 0.81}, "shares_at_the_fermi_level_percent": {"Rh 4d": 53, "Ir 5d": 32, "Cu 3d": 8, "the rest": 7}, "states_at_the_fermi_level_per_eV_per_atom_of_its_element": {"Rh 4d": 0.81, "Ir 5d": 0.98, "Cu 3d": 0.26}}, "ground_state": {"method": "r²SCAN", "program": "our DFT code", "energy_above_hull_meV_per_atom": 24, "magnetic_order": "none"}, "notes_on_the_results": {"notes": ["Within 1.5 eV of the Fermi level the density of states, per eV and atom and averaged over about 0.1 eV, is highest (1.66) at −1.05 eV. Within 1.5 eV of the Fermi level it is lowest (0.27) at the upper end of that range."]}, "run_times": {"this_property": ["Our DFT code, r²SCAN single point with density of states (4 atoms, 845 k-points, 5,184-point k-mesh for the density of states): 23 s on 4 vCPUs (AMD EPYC)."]}}